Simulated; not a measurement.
{"material": "amorphous SiO₂/largely crystalline HfO₂ with an oxide layer of 75% Te and 25% Ga", "family": "dipole layers between amorphous silica and largely crystalline hafnia", "design": {"dopant": "Ga", "codopant": "Te", "share": 75}, "added_cations_1e14_per_cm2": {"Ga": 1.81, "Te": 5.44}, "method": "Learned potentials made this structure. NEP89 quenched the two films, and PET-MAD relaxed them, and then, with every mass set to 25 u, melted the middle of the stack at 5000 K, held it at 3200 K for 4.5 ps, cooled it to 1400 K in 9 ps and then to 100 K, and relaxed it. r²SCAN at 500 eV (PAW, Γ point, dipole correction) then relaxed it for up to 12 steps, towards 0.12 eV/Å. Atoms tagged 0 stayed where the potentials put them, and those tagged 2 moved as one body. The undoped stacks' and crystalline oxides' values were calculated beforehand in the DFT code, with the same PAW files. A threshold shift is the vacuum step of a blank, which is the same stack with a layer of HfO₂, less this stack's.", "check_against_measurements": "This method missed its check: for six elements, differences between mean shifts were 0.32 V off, where 0.25 was allowed and predicting no change gives 0.44. That supports a large change's direction, and not its size. The other quantities are unchecked. No measured shift was compared for Ga. No measured shift was compared for Te.", "limits": "There is no silicon channel, gate metal or fixed charge, and the layer was put at the interface by hand. The potentials have no explicit long-range electrostatics. PET-MAD's energies favour large dipoles more than r²SCAN's do, so it probably exaggerates differences between layers. The slab's free faces can set its gap. The melt's height is fixed by an assumed volume for each oxide, which the added thickness mostly repeats.", "note": "This is one small glass. Its step scatters from glass to glass by 0.6 to 1.2 V, depending on the layer, so only the mean of many is a prediction. A state's shares are as the DFT code divides it among the atoms, and another division would give other shares.", "zero_of_the_shifts": "The blank only adds HfO₂ to HfO₂, which should shift nothing, yet its vacuum step lies 0.26 ± 0.05 V from that of the stack with no layer, for an unknown cause. So the zero of these shifts is unsure by about that much, and those from the blank were mostly more negative than the measured ones.", "threshold_shift_of_all_cells_V": {"mean": -0.64, "standard_error": 0.068, "cells": 127, "mean_from_the_stack_with_no_layer": -0.374}, "r2SCAN": {"vacuum_step_hafnia_less_silica_eV": -1.203, "slab_gap_eV": 3.572, "highest_filled_state_shares": {"O": 0.77, "Si": 0.01, "Hf": 0.03, "Ga": 0.01, "Te": 0.18}, "lowest_empty_state_shares": {"O": 0.44, "Si": 0.0, "Hf": 0.19, "Ga": 0.0, "Te": 0.37}, "threshold_shift_V": 0.749, "largest_force_left_eV_per_angstrom": 0.34, "dopants": {"Ga": {"effective_coordination_number": 3.85, "oxygen_bond_angstrom": 1.845, "share_of_its_oxygens_on_Si": 0.75, "share_of_its_oxygens_on_Hf": 0.12}, "Te": {"effective_coordination_number": 3.13, "oxygen_bond_angstrom": 1.917, "share_of_its_oxygens_on_Si": 0.3, "share_of_its_oxygens_on_Hf": 0.6}}, "Si_O_Si_bridges": 39, "oxygens_on_one_Si": 18, "O_O_bonds": 0}, "structure_from_the_learned_potentials": {"cell_angstrom": [10.5, 10.5, 30.0], "elements": "O O Si Si Si O O O Si O O Si O O Si O Si O Si Si O O O O O Si O Si O O O O Si O Si Si O O Si O O O O Si O O O O O O Si O O Si O O O O O O Si O Si O Si Si O O O Si Si O O O O O O O Hf O O Hf O Hf O Hf Hf O Hf O Hf Hf O O Hf O O O Hf O O O O O O Hf O O Hf O O Hf O O Hf O Hf O Hf O Hf Hf Hf O Hf O Hf O O O Hf O O O O O O O O O Hf O O Hf Ga O O O O O O O Te O O O Te O Te O O Te Te Ga Te O O", "tags": "11100011100110011011101000011110000000100010011110101111001111101011100022111121112122111221121122212221122111211111211112212211121212112211111211111111111111111111111", "positions_angstrom": [[5.663, 10.439, 11.082], [1.81, 0.033, 10.576], [1.05, 6.168, 11.081], [5.177, 0.056, 6.924], [10.236, 8.836, 7.309], [8.065, 0.122, 8.623], [2.43, 6.603, 11.76], [3.067, 3.441, 12.388], [6.52, 3.059, 11.059], [1.141, 4.42, 7.703], [4.697, 5.555, 5.743], [1.922, 5.665, 15.347], [8.106, 3.212, 11.274], [2.021, 5.082, 5.338], [1.091, 3.98, 6.137], [8.098, 9.113, 15.261], [4.679, 9.934, 12.227], [6.965, 6.523, 6.886], [9.031, 9.973, 9.78], [4.806, 5.082, 9.531], [1.148, 6.316, 9.482], [5.476, 10.496, 8.486], [8.248, 6.663, 9.343], [4.266, 1.364, 6.524], [8.49, 2.088, 6.894], [3.159, 6.142, 5.869], [2.283, 10.496, 5.553], [5.369, 0.872, 9.799], [0.77, 4.626, 11.582], [1.628, 2.635, 10.176], [4.658, 6.574, 10.226], [9.384, 10.019, 6.514], [2.674, 8.983, 6.067], [4.204, 9.258, 6.644], [2.622, 1.268, 6.537], [8.585, 3.684, 6.55], [8.774, 4.814, 7.73], [2.877, 6.382, 7.456], [2.338, 1.262, 9.676], [6.706, 0.15, 6.317], [2.934, 7.616, 5.185], [1.292, 8.655, 6.898], [6.636, 6.824, 19.725], [8.154, 0.487, 7.045], [1.854, 2.555, 5.958], [8.341, 8.8, 10.712], [3.237, 4.663, 9.343], [5.8, 7.006, 15.514], [5.655, 4.366, 10.684], [9.471, 7.399, 7.117], [4.934, 6.032, 14.556], [7.084, 4.106, 5.959], [7.918, 6.304, 11.948], [1.66, 3.242, 11.685], [6.416, 2.074, 9.769], [3.972, 8.617, 11.685], [10.009, 3.853, 5.704], [5.543, 4.683, 8.107], [3.491, 0.38, 12.871], [10.237, 7.085, 11.338], [8.666, 7.219, 10.797], [1.464, 5.545, 16.862], [7.896, 0.21, 15.233], [2.164, 1.002, 8.096], [4.005, 7.012, 11.664], [2.068, 5.464, 8.519], [5.873, 2.433, 12.396], [3.907, 1.514, 9.957], [1.152, 6.829, 14.462], [8.352, 6.4, 7.749], [6.032, 5.204, 6.633], [10.206, 9.215, 8.89], [9.256, 3.418, 23.171], [1.75, 10.278, 22.552], [9.59, 1.804, 21.225], [4.33, 1.985, 14.881], [10.303, 3.76, 19.003], [5.466, 4.448, 17.726], [3.193, 8.678, 23.0], [9.361, 6.472, 19.556], [7.549, 4.473, 21.095], [4.951, 7.514, 20.652], [9.834, 8.762, 24.815], [5.843, 3.839, 22.048], [1.781, 1.683, 24.477], [2.962, 1.642, 22.814], [2.065, 8.611, 18.14], [4.799, 5.829, 21.982], [9.112, 1.905, 12.338], [4.01, 3.46, 22.966], [8.567, 1.499, 22.966], [0.39, 0.155, 20.771], [5.286, 9.509, 20.094], [6.691, 4.834, 23.711], [5.832, 10.489, 21.904], [4.349, 1.221, 20.986], [9.647, 7.112, 22.929], [7.093, 7.825, 24.742], [5.818, 6.698, 23.79], [9.152, 3.648, 13.602], [9.761, 10.253, 22.675], [1.385, 3.634, 22.677], [1.862, 8.73, 24.63], [6.672, 2.013, 22.2], [5.115, 4.046, 20.127], [0.507, 7.004, 24.39], [1.604, 6.894, 22.692], [1.706, 1.829, 21.002], [9.546, 2.076, 17.908], [2.331, 4.954, 20.762], [1.773, 5.109, 24.7], [4.024, 0.282, 19.205], [3.035, 8.101, 21.077], [8.719, 1.108, 16.325], [8.232, 8.182, 19.705], [7.584, 9.322, 21.196], [8.6, 5.322, 22.931], [2.029, 10.183, 19.386], [0.59, 6.863, 20.801], [5.564, 9.783, 13.604], [7.633, 7.382, 16.289], [2.904, 5.255, 22.991], [0.393, 3.466, 24.371], [1.358, 9.013, 16.339], [8.263, 8.621, 23.337], [9.776, 1.501, 24.658], [7.036, 4.931, 19.162], [10.19, 5.177, 21.513], [7.974, 5.969, 14.721], [7.26, 10.415, 23.334], [10.128, 5.659, 17.755], [9.797, 5.292, 24.712], [9.975, 0.58, 19.029], [5.277, 8.47, 22.553], [7.342, 6.93, 22.393], [1.272, 6.914, 18.922], [3.822, 6.845, 24.052], [4.188, 0.102, 23.238], [4.775, 6.535, 12.992], [10.281, 8.684, 20.499], [0.325, 3.365, 20.92], [4.047, 6.435, 19.114], [4.853, 1.682, 17.966], [0.568, 10.351, 24.264], [4.563, 3.173, 13.409], [7.524, 2.87, 18.332], [7.995, 5.65, 17.566], [0.906, 2.043, 16.918], [6.324, 0.471, 15.785], [9.767, 7.194, 16.493], [5.333, 4.466, 14.454], [1.006, 9.727, 13.66], [0.2, 8.462, 14.937], [0.769, 2.037, 12.497], [3.452, 6.049, 15.239], [1.55, 4.194, 14.676], [9.116, 5.553, 13.368], [7.69, 8.587, 17.922], [3.511, 4.666, 19.213], [9.423, 0.611, 10.854], [8.29, 0.828, 13.774], [0.298, 2.838, 15.297], [6.066, 2.796, 16.994], [1.686, 0.243, 12.358], [4.565, 0.129, 15.028], [9.706, 3.931, 16.411], [3.863, 9.208, 17.874]]}, "structure_after_r2SCAN": {"cell_angstrom": [10.5, 10.5, 30.0], "elements": "O O Si Si Si O O O Si O O Si O O Si O Si O Si Si O O O O O Si O Si O O O O Si O Si Si O O Si O O O O Si O O O O O O Si O O Si O O O O O O Si O Si O Si Si O O O Si Si O O O O O O O Hf O O Hf O Hf O Hf Hf O Hf O Hf Hf O O Hf O O O Hf O O O O O O Hf O O Hf O O Hf O O Hf O Hf O Hf O Hf Hf Hf O Hf O Hf O O O Hf O O O O O O O O O Hf O O Hf Ga O O O O O O O Te O O O Te O Te O O Te Te Ga Te O O", "tags": "11100011100110011011101000011110000000100010011110101111001111101011100022111121112122111221121122212221122111211111211112212211121212112211111211111111111111111111111", "positions_angstrom": [[5.752, 10.55, 11.077], [1.742, 0.104, 10.624], [1.02, 6.254, 11.026], [5.177, 0.056, 6.924], [10.236, 8.836, 7.309], [8.065, 0.122, 8.623], [2.368, 6.782, 11.694], [3.074, 3.62, 12.335], [6.51, 3.145, 10.996], [1.141, 4.42, 7.703], [4.697, 5.555, 5.743], [1.793, 5.94, 15.402], [8.106, 3.277, 11.134], [2.021, 5.082, 5.338], [1.091, 3.98, 6.137], [7.992, 9.448, 15.196], [4.726, 10.021, 12.178], [6.965, 6.523, 6.886], [9.046, 10.007, 9.779], [4.797, 5.142, 9.514], [1.122, 6.351, 9.426], [5.476, 10.496, 8.486], [8.222, 6.693, 9.33], [4.266, 1.364, 6.524], [8.49, 2.088, 6.894], [3.159, 6.142, 5.869], [2.283, 10.496, 5.553], [5.369, 0.918, 9.771], [0.764, 4.721, 11.535], [1.639, 2.692, 10.157], [4.616, 6.644, 10.18], [9.384, 10.019, 6.514], [2.674, 8.983, 6.067], [4.204, 9.258, 6.644], [2.622, 1.268, 6.537], [8.585, 3.684, 6.55], [8.774, 4.814, 7.73], [2.877, 6.382, 7.456], [2.313, 1.285, 9.683], [6.706, 0.15, 6.317], [2.934, 7.616, 5.185], [1.292, 8.655, 6.898], [6.077, 7.293, 19.558], [8.154, 0.487, 7.045], [1.854, 2.555, 5.958], [8.324, 8.852, 10.704], [3.233, 4.687, 9.359], [5.579, 7.282, 15.436], [5.677, 4.482, 10.674], [9.471, 7.399, 7.117], [4.796, 6.186, 14.54], [7.084, 4.106, 5.959], [7.919, 6.355, 11.908], [1.676, 3.357, 11.644], [6.344, 2.178, 9.697], [4.013, 8.735, 11.571], [10.009, 3.853, 5.704], [5.543, 4.683, 8.107], [3.532, 0.487, 12.8], [10.216, 7.166, 11.296], [8.654, 7.274, 10.762], [1.243, 5.857, 16.901], [7.764, 0.537, 15.126], [2.164, 1.002, 8.096], [3.952, 7.132, 11.597], [2.068, 5.464, 8.519], [5.878, 2.568, 12.363], [3.884, 1.49, 9.968], [1.234, 7.233, 14.548], [8.352, 6.4, 7.749], [6.032, 5.204, 6.633], [10.206, 9.215, 8.89], [8.682, 3.869, 23.094], [1.177, 10.729, 22.475], [9.01, 2.226, 21.147], [4.106, 2.16, 14.754], [9.832, 4.202, 18.951], [5.163, 4.919, 17.644], [2.619, 9.13, 22.924], [8.731, 6.833, 19.518], [7.002, 4.928, 21.042], [4.492, 8.005, 20.619], [9.261, 9.213, 24.738], [5.261, 4.306, 21.937], [1.207, 2.134, 24.4], [2.388, 2.093, 22.737], [1.848, 8.866, 18.279], [4.239, 6.306, 21.916], [9.151, 2.071, 12.241], [3.436, 3.911, 22.89], [7.994, 1.95, 22.889], [-0.148, 0.564, 20.695], [4.678, 10.028, 20.075], [6.118, 5.285, 23.634], [5.255, 10.987, 21.847], [3.795, 1.771, 20.944], [9.073, 7.563, 22.853], [6.52, 8.276, 24.665], [5.244, 7.149, 23.713], [9.026, 3.878, 13.504], [9.188, 10.704, 22.598], [0.812, 4.085, 22.6], [1.288, 9.181, 24.554], [6.114, 2.488, 22.136], [4.55, 4.649, 20.027], [-0.066, 7.456, 24.314], [1.031, 7.345, 22.615], [1.135, 2.266, 20.928], [9.161, 2.488, 17.823], [1.8, 5.452, 20.68], [1.2, 5.56, 24.623], [3.483, 0.833, 19.139], [2.514, 8.537, 20.987], [8.535, 1.493, 16.212], [7.732, 8.636, 19.611], [6.98, 9.76, 21.083], [8.027, 5.773, 22.855], [1.548, 10.536, 19.376], [-0.026, 7.244, 20.762], [5.528, 9.864, 13.591], [7.41, 7.714, 16.139], [2.331, 5.706, 22.914], [-0.181, 3.918, 24.294], [1.006, 9.249, 16.532], [7.69, 9.072, 23.26], [9.203, 1.952, 24.582], [6.696, 5.454, 19.07], [9.625, 5.591, 21.482], [7.687, 6.225, 14.583], [6.687, 10.866, 23.258], [9.805, 6.022, 17.689], [9.224, 5.743, 24.635], [9.474, 0.994, 18.97], [4.704, 8.921, 22.476], [6.752, 7.4, 22.289], [0.638, 7.244, 18.878], [3.249, 7.296, 23.975], [3.615, 0.554, 23.162], [4.627, 6.648, 12.973], [9.72, 9.09, 20.449], [-0.261, 3.77, 20.874], [3.409, 7.067, 18.99], [4.461, 2.191, 17.955], [-0.005, 10.802, 24.188], [4.567, 3.342, 13.356], [7.169, 3.299, 18.253], [7.69, 6.025, 17.43], [0.621, 2.49, 17.002], [6.187, 0.838, 15.588], [9.518, 7.422, 16.273], [5.276, 4.639, 14.449], [1.18, 10.047, 13.901], [0.133, 8.75, 14.948], [0.786, 2.192, 12.495], [3.358, 6.082, 15.312], [1.303, 4.541, 14.67], [9.016, 5.774, 13.432], [7.359, 8.931, 17.774], [2.961, 5.244, 19.121], [9.433, 0.662, 10.843], [8.282, 1.072, 13.674], [0.111, 3.158, 15.3], [5.692, 3.248, 16.956], [1.685, 0.393, 12.404], [4.455, 0.324, 14.905], [9.449, 4.296, 16.282], [3.483, 9.796, 17.815]]}, "run_times": ["melt and quench of 2 cells with the learned potential PET-MAD, 64 runs (167 atoms): 2,304 to 5,700 s each on 4 vCPUs (AMD EPYC, Intel Xeon).", "r²SCAN relaxation, 128 runs (167 atoms): 124 to 1,288 s each on 16 vCPUs (AMD EPYC, Intel Xeon).", "HSE06 single point, 3 runs (167 atoms): 437 to 602 s each on 16 vCPUs (AMD EPYC)."]}